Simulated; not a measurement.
{"material": "amorphous Ta₄₉Ti₃₄B₁₇", "nominal_atomic_percent": {"B": 17.0, "Ta": 49.0, "Ti": 34.0}, "how_its_cells_were_made": "The learned potential PET-MAD-S 1.6 cooled 6 melts of about 100 atoms (starting temperature 4500 K) at 120 K/ps, with its pressure corrected to DFT's, to 45% of their starting temperature, and then to 300 K in a few ps. VASP, in r²SCAN at one k-point, without spin, then relaxed each glass's atoms and volume at 0 K. So fast a quench leaves more disorder than a real glass has, and the composition may really crystallise or unmix.", "cell": "Number 4 of 6. One cell's values scatter about the glass's.", "atoms_in_the_cell": {"B": 17, "Ta": 49, "Ti": 34}, "structure": {"method": "A learned potential's quench, relaxed in r²SCAN by VASP.", "cubic_cell_side_angstrom": 11.686, "positions_angstrom": {"B": [[10.22, 2.25, 11.15], [10.79, 4.99, 6.04], [5.88, 2.76, 0.61], [0.03, 3.98, 9.02], [0.97, 2.16, 6.74], [2.52, 9.48, 6.21], [8.89, 9.06, 5.16], [0.41, 5.46, 4.99], [1.71, 7.85, 10.2], [2.14, 1.02, 1.89], [8.34, 1.92, 6.02], [6.56, 1.06, 9.13], [6.29, 4.97, 6.78], [8.27, 0.31, 3.29], [9.22, 3.48, 0.18], [3.75, 4.59, 9.58], [6.31, 6.62, 10.62]], "Ta": [[4.9, 7.25, 0.79], [8.75, 11.26, 6.11], [7.36, 3.81, 4.95], [2.82, 0.52, 9.8], [0.45, 8.57, 2.86], [7.07, 2.73, 7.64], [4.88, 0.62, 7.55], [3.38, 5.89, 2.68], [1.76, 10.7, 4.33], [0.39, 5.8, 2.72], [9.47, 5.66, 1.09], [7.67, 1.76, 11.01], [7.61, 10.76, 8.9], [9.53, 1.92, 4.1], [4.41, 10.52, 5.11], [2.11, 3.35, 2.02], [4.25, 9.79, 8.36], [10.88, 3.3, 1.98], [6.15, 4.87, 9.12], [5.0, 3.28, 2.89], [1.63, 5.68, 9.42], [0.81, 10.13, 10.12], [10.22, 3.03, 6.87], [4.32, 7.96, 6.19], [6.19, 8.89, 10.4], [6.43, 7.26, 7.94], [7.93, 3.22, 2.14], [11.5, 4.42, 11.28], [8.93, 8.4, 7.51], [0.24, 1.71, 8.99], [10.05, 11.68, 10.66], [4.95, 2.55, 9.9], [10.6, 10.71, 8.18], [9.44, 7.89, 3.01], [3.32, 9.28, 11.13], [5.59, 8.13, 3.56], [9.44, 8.92, 10.37], [10.58, 7.18, 5.46], [3.86, 5.45, 7.42], [4.85, 3.1, 6.06], [6.84, 5.73, 2.64], [11.54, 7.63, 11.68], [5.1, 5.67, 4.84], [6.46, 0.84, 1.89], [1.98, 11.49, 7.27], [3.1, 8.73, 2.62], [7.61, 7.03, 5.2], [7.71, 7.83, 0.83], [7.43, 10.03, 3.46]], "Ti": [[0.22, 3.24, 4.61], [9.08, 1.24, 8.47], [4.28, 4.5, 0.23], [10.66, 5.8, 8.33], [2.19, 3.19, 10.61], [5.36, 11.43, 10.57], [9.61, 4.99, 4.07], [1.07, 4.53, 6.98], [6.56, 9.63, 6.32], [11.63, 9.5, 6.06], [7.8, 10.61, 0.38], [2.63, 4.43, 4.71], [1.68, 10.66, 1.17], [2.55, 1.63, 5.09], [3.98, 0.53, 3.06], [0.63, 1.33, 0.2], [2.12, 8.17, 7.98], [7.06, 4.72, 0.01], [9.54, 0.94, 1.44], [5.21, 10.05, 1.38], [10.21, 10.64, 3.78], [8.54, 6.42, 10.0], [0.28, 0.92, 2.98], [2.2, 6.35, 0.35], [8.57, 5.35, 7.09], [6.5, 1.05, 4.82], [10.45, 9.93, 1.11], [11.48, 8.01, 8.69], [4.12, 6.98, 9.76], [9.28, 3.74, 9.49], [1.88, 7.35, 5.1], [3.86, 1.5, 0.56], [2.87, 2.69, 7.93], [11.39, 0.61, 5.84]]}}, "density": {"method": "The volume that VASP's r²SCAN gave after the learned potential's quench.", "known_error": "Against 31 measured amorphous metals it was 3% high on average, and its root-mean-square error in a change was 9%.", "g_per_cm3": 11.1}, "resistivity": {"method": "Calculated by the Kubo–Greenwood formula, in r²SCAN without spin, by our plane-wave PAW DFT code, at 500 eV on a shifted 3×3×3 mesh. The formula's delta function is broadened to a half-width of 0.1 eV at 1/e of its height. The conductivity is averaged over the axes. The structure is VASP's relaxed one, with no thermal motion, so the temperature enters only by the Fermi function. Spin–orbit coupling, localisation beyond the cell, and a real sample's impurities, voids and surfaces are left out.", "known_error": "It narrowly missed our bar on 93 measured amorphous metals with under 40% of Mn, Fe and Co. It was about 10% low on average, and the root-mean-square error of the logarithm was 26% (32% among films), against 53% for one constant. By a split made afterwards, the 71 that are based on transition metals give 21% against 28%, with 83% of clearly different pairs in the right order, where our bar is 85%. All ten that measure over 300 µΩ cm came out at 0.4 to 0.7 of that. Only one of the 93 held nitrogen, and none was a boride or phosphide of an early transition metal.", "at_300_k_microohm_cm": 179.0, "at_other_broadenings_microohm_cm": {"0.05 eV": 177.0, "0.2 eV": 173.0, "0.4 eV": 161.0}, "notes_on_the_results": {"cautions": ["Among the checked alloys that were calculated at 100 to 200 µΩ cm, one constant did as well as this method (22%), so a small difference from another such alloy may not be real."]}}, "density_of_states": {"method": "Our sums over the same levels, in r²SCAN without spin, by our plane-wave PAW DFT code, each broadened by exp(−x²/s²) with s = 0.15 eV, and counting both spins.", "known_error": "It wasn't checked against measurements. A measured Sommerfeld coefficient is larger than the bare one, by the electrons' coupling to vibrations and spins.", "at_the_fermi_level_per_ev_and_atom": 0.81}, "run_times": ["r²SCAN ground state and Kubo–Greenwood sums in our DFT code (100 atoms): 246 s on 16 vCPUs (AMD EPYC)."]}